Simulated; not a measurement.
{"formula": "CaSi2O5", "space_group": "C2/c", "property": "the elastic constants, and the bulk, shear and Young's moduli", "method": {"name": "small strains, starting from the crystal as relaxed in rVV10", "program": "VASP 6.6.1", "run_in": "rVV10", "as_run": ["VASP strained the relaxed crystal, in rVV10."], "by_quantity": ["bulk modulus: rVV10, Hill's mean"], "in_general": "The cell is strained slightly along each independent direction, its atoms are relaxed, and the elastic constants are read from the stresses, in the ground state's own method and magnetic order. The moduli are Hill's means for a dense polycrystal at 0 K. They say how a perfect crystal gives at first, and nothing of when it yields or breaks. Our DFT code, VASP or ABINIT gives the forces and stresses, and our own scripts fit the constants to them. Outside our DFT code they also relax the atoms, and they correct VASP's stress for its cutoff."}, "notes": ["VASP strained the relaxed crystal, in rVV10."], "caution": "Some of these results are doubtful; see the notes after them.", "values": {"bulk_modulus_in_GPa": 164, "shear_modulus_in_GPa": 65, "Young's_modulus_in_GPa": 172}, "structure": {"cell": {"a": 6.417, "b": 8.497, "c": 6.616, "beta": 113.23}, "sites": [["Ca", "4e", 0, 0.3291, 0.25], ["Si", "4a", 0, 0, 0], ["Si", "4e", 0, 0.6853, 0.25], ["O", "4e", 0, 0.0608, 0.25], ["O", "8f", 0.0971, 0.2011, 0.6039], ["O", "8f", 0.1959, 0.434, 0.9148]], "relaxed_in": "rVV10", "starting_structure": "a guess that was made from an entry of the Crystallography Open Database, and that a learned potential may have relaxed"}, "notes_on_the_results": {"notes": ["Elastic constants in GPa (atoms relaxed under strains of about 1%, x along a and y in the plane of a and b): C₁₁ = 249, C₁₂ = 84.9, C₁₃ = 87.3, C₂₂ = 375, C₂₃ = 107, C₃₃ = 344, C₄₄ = 22.9, C₅₅ = 101, C₆₆ = 85.4, C₁₅ = 43.8, C₂₅ = 10.5, C₃₅ = −6.3, C₄₆ = 27.4.", "A polycrystal, by Hill's mean: bulk modulus 164 GPa, shear modulus 64.7 GPa, Young's modulus 172 GPa, Poisson's ratio 0.33. The crystal is so anisotropic that the mean is only a rough guide, since Reuss's and Voigt's bounds put the shear modulus between 41.7 and 87.7 GPa."]}, "run_times": {"this_calculation": ["The learned potential PET-OMat, finite-difference Hessian to precondition DFT's relaxation, 9 runs (16 atoms): 9 to 13 s each on 4 vCPUs, summing to 97 s.", "VASP, rVV10 relaxation in a fixed cell for the elastic constants, 9 runs (16 atoms, 120 k-points): from 84 s (2 steps) to 3.8 min (4 steps) on 32 vCPUs, summing to 24 min.", "Together these used 13 vCPU-hours."]}}